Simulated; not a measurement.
{"material": "amorphous Bi₃₅La₅Te₆₀ oxide", "family": "optical oxide films and glasses", "design": {"base": "Te", "second": "La", "second_percent": 5, "third": "Bi", "third_percent": 35, "fourth": null, "fourth_percent": 0}, "nominal_atomic_percent": {"Bi": 12.5, "La": 1.79, "O": 64.29, "Te": 21.43}, "method": "One cell of this glass, which learned potentials quenched from the melt and DFT then relaxed. One cell's values scatter about the glass's. Springs kept the hot anions from pairing. So fast a quench leaves more disorder than a real glass has, and the composition may really crystallise or unmix. VASP then calculated the cells in r²SCAN+rVV10 at one k-point, without spin. A cell counts as relaxed if no force is over 0.15 eV/Å. A learned potential proposes how the ions follow a strain or a field, and directions in which it slides are pinned. That can leave one cell's modulus a fifth too high. The moduli are Voigt's averages, an upper bound. Neighbours are counted within 1.32 times the cation's usual distance to its three nearest anions, and their means are over the cations. The mean bond length averages each kind of bond's median. The formation energy is from the elements' crystals and molecules, whose runs had their own cutoff and k-meshes, with no correction. ε∞ and the Born charges are plain r²SCAN's. ε∞ and the Born charges are from our DFT code, by perturbation theory on a 3×3×3 mesh, and the ions' part of κ from its r²SCAN+rVV10 forces at one k-point. For the charges and the ions' part, our DFT code first relaxed each cell's atoms and volume again, in r²SCAN+rVV10. ε∞, the other values and any relaxed structure shown are of the cells as VASP had relaxed them. The spectrum is VASP's r²SCAN+U, with a U of 3 eV on La's 4f shell, in Dudarev's form. It is of independent electrons on a 2×2×2 mesh, with the empty bands raised by HSE06's shift from r²SCAN+U's levels. Tauc's line is fitted where α is 30,000 to 200,000 per cm, and no gap is given where it ends well below the cells' lowest transitions. The index is at 633 nm, from our DFT code's ε∞, with that spectrum's dispersion.", "check_against_measurements": {"summary": "Against measurements on dense films and bulk glasses of oxides and oxynitrides, this method's mean error, and its root-mean-square error in a change, were: density 1% low and 5% (45 cases); Young's modulus 18% low and 21% (29 cases); index 1% high and 3% (34 cases); dielectric constant κ 3% low and 37% (76 cases); Tauc gap 13% low and 23% (31 cases, and 1 with no value). Over amorphous materials of all sorts, they were 1% high and 2% for 50 bond lengths, and 1% high and 13% for 53 coordination numbers. No formation energy or thermal conductivity was compared. Those cases had ε∞, the Born charges and the forces from VASP, so the index and κ with our DFT code's haven't been compared with measurements. Those cases had no U on La, so the Tauc gap and the index with it haven't been compared with measurements.", "properties": {"density": {"bar": "met", "least_change_taken_as_resolved": "12%"}, "Young's modulus": {"bar": "missed, with an error in a change of 21% (23% among films), against a bar of 11% and 64% for predicting no change", "least_change_taken_as_resolved": "26%"}, "refractive index": {"bar": "missed, with an error in a change of 4.1% among films, against a bar of 3.5% and 19% for predicting no change", "least_change_taken_as_resolved": "7%"}, "dielectric constant κ": {"bar": "missed, with an error in a change of 37% (45% among films), against a bar of 15% and 90% for predicting no change", "least_change_taken_as_resolved": "57%"}, "Tauc gap": {"bar": "missed, with an error in a change of 23%, against a bar of 9% and 39% for predicting no change", "least_change_taken_as_resolved": "26%"}, "mean bond length": {"bar": "missed, with an error in a change of 2.7% among films, against a bar of 2% and 22% for predicting no change", "least_change_taken_as_resolved": "4%"}, "mean coordination number": {"bar": "missed, with an error in a change of 13% (15% among films), against a bar of 10% and 69% for predicting no change", "least_change_taken_as_resolved": "17%"}}}, "atoms_in_the_cell": {"Bi": 12, "La": 2, "O": 63, "Te": 21}, "density_g_per_cm3": 6.626, "youngs_modulus_gpa": null, "mean_coordination": 4.743, "mean_bond_length_angstrom": 2.173, "formation_energy_ev_per_atom": -1.346, "static_dielectric_constant": 22.572, "refractive_index": 2.239, "tauc_gap_ev": 3.603, "bulk_modulus_gpa": null, "shear_modulus_gpa": null, "electronic_dielectric_constant": 4.717, "hse06_gap_between_levels_at_gamma_ev": 3.618, "failures": [], "structure_from_the_learned_potential": {"cubic_cell_side_angstrom": 11.716, "positions_angstrom": {"Bi": [[3.551, 6.492, 1.417], [1.297, 11.082, 5.328], [2.215, 5.431, 8.545], [11.266, 3.302, 10.956], [6.3, 4.956, 11.365], [11.359, 11.039, 10.167], [3.983, 10.594, 1.231], [4.242, 4.557, 4.741], [6.433, 0.611, 10.58], [4.419, 0.99, 6.098], [8.06, 9.216, 1.088], [8.645, 1.848, 7.815]], "La": [[10.824, 2.12, 4.136], [0.03, 8.63, 2.148]], "O": [[2.362, 8.058, 5.927], [10.734, 11.125, 4.283], [4.316, 5.915, 8.137], [4.183, 0.53, 10.414], [0.004, 1.427, 6.245], [3.471, 8.646, 2.054], [5.073, 6.545, 3.422], [0.567, 6.796, 7.528], [8.533, 2.722, 3.188], [7.579, 8.523, 10.799], [5.605, 2.836, 11.166], [2.248, 5.285, 6.254], [3.325, 2.351, 4.783], [11.095, 0.96, 0.043], [11.17, 5.334, 0.315], [0.648, 9.342, 11.481], [5.705, 10.39, 2.608], [2.312, 0.831, 7.544], [0.543, 9.238, 8.774], [3.477, 11.029, 5.145], [7.281, 7.324, 1.821], [9.514, 2.968, 5.931], [8.248, 0.571, 0.683], [6.042, 10.65, 9.077], [11.146, 6.228, 2.778], [4.535, 3.249, 6.833], [1.633, 9.538, 3.73], [3.939, 4.825, 11.42], [7.196, 3.267, 6.847], [8.462, 3.726, 9.197], [6.803, 4.441, 1.669], [9.837, 7.726, 0.719], [6.361, 1.757, 8.617], [6.236, 3.73, 4.248], [6.919, 6.477, 8.775], [10.268, 10.374, 1.137], [8.661, 5.377, 11.207], [3.552, 9.575, 10.73], [5.168, 7.218, 0.012], [6.285, 5.779, 6.081], [5.961, 0.932, 4.422], [2.358, 6.87, 3.631], [8.433, 11.619, 9.508], [6.907, 8.436, 4.526], [1.599, 3.642, 10.692], [5.818, 10.021, 0.128], [1.672, 11.65, 10.3], [9.716, 8.657, 3.422], [8.103, 10.963, 3.73], [11.472, 1.509, 9.01], [3.921, 1.048, 2.23], [3.737, 3.128, 9.233], [11.27, 8.782, 5.942], [0.514, 4.087, 4.177], [11.219, 3.253, 1.874], [9.17, 5.472, 6.994], [1.466, 7.105, 0.726], [11.05, 4.661, 9.149], [2.393, 7.191, 9.849], [9.976, 10.25, 7.895], [1.263, 0.822, 3.744], [7.707, 11.62, 6.831], [3.728, 3.904, 2.735]], "Te": [[10.852, 8.483, 7.761], [0.587, 4.746, 2.39], [7.848, 10.334, 8.216], [3.194, 10.947, 9.446], [6.938, 6.804, 3.62], [3.245, 8.531, 4.12], [5.731, 6.969, 7.442], [6.27, 10.758, 4.349], [0.959, 2.142, 7.68], [6.735, 2.766, 2.682], [9.921, 0.488, 1.46], [5.567, 3.521, 8.366], [8.238, 4.39, 5.696], [3.518, 2.982, 11.158], [2.63, 2.164, 2.944], [9.436, 9.864, 4.812], [5.654, 8.622, 10.493], [9.29, 5.418, 9.021], [9.52, 5.893, 1.145], [0.759, 7.595, 10.716], [1.075, 6.636, 5.633]]}}, "structure_relaxed_by_dft": {"cubic_cell_side_angstrom": 11.75, "positions_angstrom": {"Bi": [[3.559, 6.546, 1.427], [1.268, 11.146, 5.351], [2.243, 5.465, 8.564], [11.327, 3.32, 11.009], [6.347, 5.018, 11.419], [11.374, 11.091, 10.152], [4.026, 10.65, 1.255], [4.266, 4.549, 4.755], [6.458, 0.618, 10.615], [4.432, 0.974, 6.093], [8.083, 9.225, 1.11], [8.659, 1.88, 7.859]], "La": [[10.848, 2.154, 4.139], [0.052, 8.64, 2.114]], "O": [[2.362, 8.05, 5.932], [10.726, 11.224, 4.37], [4.335, 5.933, 8.129], [4.197, 0.528, 10.491], [0.033, 1.504, 6.254], [3.436, 8.7, 2.073], [5.096, 6.533, 3.427], [0.572, 6.807, 7.538], [8.561, 2.705, 3.165], [7.598, 8.55, 10.835], [5.633, 2.905, 11.149], [2.246, 5.299, 6.254], [3.34, 2.344, 4.771], [10.978, 0.964, 11.732], [11.204, 5.363, 0.299], [0.62, 9.359, 11.496], [5.752, 10.401, 2.622], [2.301, 0.817, 7.546], [0.54, 9.224, 8.824], [3.46, 11.044, 5.149], [7.308, 7.298, 1.821], [9.493, 2.942, 5.928], [8.206, 0.484, 0.739], [6.09, 10.706, 9.107], [11.221, 6.248, 2.748], [4.539, 3.24, 6.848], [1.59, 9.546, 3.768], [3.963, 4.891, 11.432], [7.196, 3.269, 6.856], [8.382, 3.772, 9.261], [6.849, 4.439, 1.692], [9.865, 7.738, 0.73], [6.36, 1.759, 8.633], [6.275, 3.708, 4.256], [6.917, 6.497, 8.81], [10.283, 10.398, 1.137], [8.697, 5.379, 11.271], [3.57, 9.628, 10.797], [5.183, 7.301, 0.03], [6.293, 5.784, 6.112], [5.994, 0.865, 4.445], [2.359, 6.899, 3.622], [8.484, 11.66, 9.552], [6.96, 8.433, 4.472], [1.636, 3.694, 10.705], [5.868, 10.088, 0.106], [1.68, 11.681, 10.364], [9.819, 8.726, 3.45], [8.128, 10.948, 3.77], [11.529, 1.484, 9.016], [3.941, 1.036, 2.264], [3.75, 3.133, 9.261], [11.315, 8.841, 5.994], [0.542, 4.112, 4.144], [11.254, 3.281, 1.866], [9.173, 5.414, 7.055], [1.499, 7.143, 0.671], [11.003, 4.588, 9.16], [2.429, 7.256, 9.841], [10.033, 10.272, 7.967], [1.253, 0.846, 3.747], [7.77, 11.683, 6.889], [3.73, 3.899, 2.734]], "Te": [[10.881, 8.505, 7.793], [0.611, 4.762, 2.366], [7.888, 10.392, 8.264], [3.204, 10.994, 9.527], [6.957, 6.784, 3.611], [3.207, 8.566, 4.136], [5.754, 6.983, 7.463], [6.302, 10.736, 4.367], [0.983, 2.147, 7.712], [6.767, 2.768, 2.681], [9.904, 0.462, 1.448], [5.57, 3.514, 8.377], [8.246, 4.387, 5.729], [3.555, 3.054, 11.182], [2.65, 2.165, 2.947], [9.483, 9.898, 4.841], [5.683, 8.667, 10.536], [9.285, 5.415, 9.076], [9.572, 5.908, 1.152], [0.794, 7.639, 10.705], [1.072, 6.646, 5.657]]}}, "notes_on_the_results": {"why_null": "Values of youngs_modulus_gpa, bulk_modulus_gpa and shear_modulus_gpa that aren't known to be sound are left out."}, "run_times": ["r²SCAN response to a field in our DFT code, 8 runs (98 to 101 atoms): 36 to 52 s each on one H100.", "r²SCAN+rVV10 relaxation in our DFT code, 4 runs (98 to 101 atoms): 78 to 191 s each on 8 vCPUs (AMD EPYC, Intel Xeon).", "r²SCAN+rVV10 force constants in our DFT code, along moves proposed by the learned potential PET-MAD-S 1.6, 4 runs (98 to 101 atoms): 178 to 344 s each on 8 vCPUs (AMD EPYC, Intel Xeon)."]}